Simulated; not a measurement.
{"formula": "Nb3B4", "space_group": "Immm", "property": "Raman spectrum", "method": {"name": "harmonic modes at Γ, from force constants by perturbation theory in r²SCAN", "program": "The DFT code, with our own scripts for the modes and their symmetries", "known_error": "In our tests on 8 metals, half of 23 measured Raman lines were met within 2.1%, but three were 13 to 15% off."}, "notes": ["The lines' areas aren't calculated.", "The k-points can move a metal's low modes far: in our tests a denser mesh raised one by half in one metal, and made a large imaginary one real in another."], "caution": "Some of these results are doubtful; see the notes after them.", "structure": {"cell": {"a": 3.145, "b": 3.302, "c": 14.096}, "sites": [["Nb", "2a", 0, 0, 0], ["Nb", "4j", 0.5, 0, 0.185], ["B", "4i", 0, 0, 0.4358], ["B", "4j", 0.5, 0, 0.3678]], "relaxed_in": "r²SCAN", "starting_structure": "a calculated one from the Materials Project"}, "values": {"lines_allowed_by_symmetry": 9, "strongest_line_cm-1": null, "strongest_line_percent_of_area": null, "strongest_line_efficiency_1e-9_per_cm_per_sr": null, "total_efficiency_1e-9_per_cm_per_sr": null, "lines": [{"frequency_cm-1": 203, "symmetry": "B3g", "kinetic_energy_and_motion": "Nb 94%"}, {"frequency_cm-1": 207, "symmetry": "B2g", "kinetic_energy_and_motion": "Nb 95%"}, {"frequency_cm-1": 270, "symmetry": "Ag", "kinetic_energy_and_motion": "Nb 100%"}, {"frequency_cm-1": 493, "symmetry": "B2g", "kinetic_energy_and_motion": "B 95%"}, {"frequency_cm-1": 544, "symmetry": "B3g", "kinetic_energy_and_motion": "B 95%"}, {"frequency_cm-1": 545, "symmetry": "Ag", "kinetic_energy_and_motion": "B 100%"}, {"frequency_cm-1": 563, "symmetry": "B3g", "kinetic_energy_and_motion": "B 99%"}, {"frequency_cm-1": 698, "symmetry": "B2g", "kinetic_energy_and_motion": "B 100%; stretches B–B"}, {"frequency_cm-1": 745, "symmetry": "Ag", "kinetic_energy_and_motion": "B 100%; stretches B–B"}], "optical_modes_by_where_symmetry_allows_them": {"Raman": "3Ag + 3B2g + 3B3g", "infrared": "3B1u + 3B2u + 3B3u"}}, "ground_state": {"method": "r²SCAN", "program": "dft", "energy_above_hull_meV_per_atom": 0, "magnetic_order": "none"}, "notes_on_the_results": {"notes": ["In r²SCAN the crystal has no gap, so any laser would be in resonance.", "A separate calculation of its harmonic spectrum, by frozen waves, found no imaginary mode at its own wavevectors."]}, "run_times": {"this_property": ["r²SCAN DFPT Γ-point phonons with their ground state (7 atoms, 1,296 k-points): 7.1 min on 16 vCPUs (AMD EPYC)."]}}